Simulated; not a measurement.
{"formula": "Mg2In3Bi4", "space_group": "C2/m", "property": "electric field gradients and quadrupole couplings", "method": {"name": "r²SCAN+rVV10", "program": "dft", "known_error": "In our tests on 74 crystals, 83 quadrupole couplings of various elements lay typically 10% from the measured ones, and within 25% four times in five, though small ones can be far off."}, "notes": ["The gradients are for atoms at rest. Vzz is the tensor's principal value of largest size. A coupling is the size of eQVzz/h, for the isotope's tabulated quadrupole moment Q (Stone, IAEA, INDC(NDS)-0833, 2021, and for Bi arXiv:2503.19488). A site's number counts its element's sites in the structure's order. The gradients are calculated with harder PAW data than usual, which can change the gradients at elements other than Bi by about a tenth.", "Spin–orbit coupling is left out, which can move the gradients at and beside In and Bi. In our tests it moved some heavy elements' by next to nothing, and Bi's in Bi₂Se₃ by over half.", "At Mg, In1 and In2, a coarser mesh of k-points may change the gradient by up to a quarter, or by 0.04 × 10²¹ V/m² where it is small."], "caution": "Some of these results are doubtful; see the notes after them.", "values": {"sites": {"Mg": {"Vzz_1e21_V_per_m2": 1.07, "asymmetry": 0.79, "isotope": "25Mg", "quadrupole_coupling_size_MHz": 5.16, "highest_NQR_line_MHz": 1.41}, "In1": {"Vzz_1e21_V_per_m2": 2.9, "asymmetry": 0.69, "isotope": "115In", "quadrupole_coupling_size_MHz": 54.1, "highest_NQR_line_MHz": 8.65}, "In2": {"Vzz_1e21_V_per_m2": 5.35, "asymmetry": 0.6, "isotope": "115In", "quadrupole_coupling_size_MHz": 99.9, "highest_NQR_line_MHz": 16.2}, "Bi1": {"Vzz_1e21_V_per_m2": 41.5, "asymmetry": 0.88, "Vzz_axis": "along b (towards a neighbouring Bi)", "isotope": "209Bi", "quadrupole_coupling_size_MHz": 423, "highest_NQR_line_MHz": 65.9}, "Bi2": {"Vzz_1e21_V_per_m2": -56.0, "asymmetry": 0.36, "Vzz_axis": "towards a neighbouring Mg", "isotope": "209Bi", "quadrupole_coupling_size_MHz": 572, "highest_NQR_line_MHz": 94.3}}}, "structure": {"cell": {"a": 17.07, "b": 3.356, "c": 11.149, "beta": 125.92}, "sites": [["Mg", "4i", 0.2904, 0, 0.9228], ["In", "2a", 0, 0, 0], ["In", "4i", 0.3835, 0, 0.4504], ["Bi", "4i", 0.0799, 0, 0.7996], ["Bi", "4i", 0.3275, 0, 0.6994]], "relaxed_in": "r²SCAN+rVV10", "starting_structure": "a calculated one from the Alexandria database"}, "ground_state": {"method": "r²SCAN+rVV10", "program": "dft", "energy_above_hull_meV_per_atom": 127, "magnetic_order": "none"}, "notes_on_the_results": {"notes": ["By Löwdin's projections, Bi1's p orbital along the axis of Vzz holds 1.05 electrons, and the two across it 1.29 each on average; Bi2's p orbital along the axis of Vzz holds 1.33 electrons, and the two across it 1.00 each on average. These counts move charge from anions to cations, so they compare only between sites with like neighbours, and to about 0.03 electron. In our tests such counts followed large changes of a gradient, but not always those of about 10%.", "Where the asymmetry is near 1, Vzz's sign and axis say little."]}, "run_times": {"this_property": ["r²SCAN+rVV10 single point with electric field gradients, 2 runs (9 atoms, 800 eV cutoff): 94 s (800 k-points) and 3.8 min (1,728 k-points) on 16 vCPUs (Intel Xeon).", "r²SCAN+rVV10 single point (9 atoms, 375 k-points): 29 s on 16 vCPUs (Intel Xeon).", "Together these used 93 vCPU-minutes."]}}